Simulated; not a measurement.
{"formula": "CsNaNpF6", "space_group": "P-31c", "property": "refractive index and optical absorption", "method": {"name": "r²SCAN by independent particles, moved to HSE06's gap, without excitons, local fields, phonons or spin–orbit coupling", "program": "dft", "known_error": "We have no test on magnets, and in our tests on 54 other crystals with direct gaps over 1.2 eV, it missed the refractive index measured below the gap by 3% on average."}, "notes": ["Spin–orbit coupling, which is left out, splits a partly filled f shell, and may change the gap and this spectrum markedly.", "The onsets share the error of HSE06's gap. We have no test on such magnets, and in our tests on four magnetic dioxides of actinides HSE06 missed the measured gap by 0.3 eV on average.", "The remaining notes are on the crystal's structure and ground state.", "A partly filled 5f shell has several states in r²SCAN, and a calculation can end in one that is up to 0.1 eV per atom above the lowest, with another gap and another ranking of the magnetic orders.", "The ground state's moments on neptunium are the spins alone, without the orbital moments that spin–orbit coupling brings. The real moments on neptunium, and their order, may be quite different, or they may vanish.", "r²SCAN puts the filled 5f levels of neptunium too high and the empty ones too low, so the real gap may be much wider than r²SCAN's, as it was by 1.5 to 2 eV in our tests of three dioxides.", "With spin–orbit coupling a gap in r²SCAN is usually too narrow, so it needn't be nearer the real one than the gap without.", "r²SCAN can choose the wrong magnetic order, or give one to a crystal that really has none."], "caution": "Some of these results are doubtful; see the notes after them.", "values": {"refractive_index_at_long_wavelengths": 1.4, "electronic_permittivity": 1.97, "refractive_index_at_589_nm": 1.41, "refractive_index_at_589_nm_by_polarisation": {"across c": 1.42, "along c": 1.4}, "birefringence_at_long_wavelengths": 0.012, "birefringence_at_589_nm": 0.012, "abbe_number": 77, "onset_of_direct_absorption_at_1_per_μm_eV": 7.81, "onset_above_band_gap_eV": 3.58, "onset_of_direct_absorption_at_10_per_μm_eV": 8.04, "direct_absorption_at_589_nm_per_μm": 0, "efficiency_of_an_ideal_solar_cell_0.5_μm_thick_by_direct_absorption_percent": 0.0}, "structure": {"cell": {"a": 6.062, "c": 12.647}, "sites": [["Cs", "2b", 0, 0, 0], ["Na", "2c", "1/3", "2/3", 0.25], ["Np", "2d", "2/3", "1/3", 0.25], ["F", "12i", 0.0172, 0.3878, 0.6556]], "relaxed_in": "r²SCAN", "starting_structure": "a calculated one from the Alexandria database"}, "ground_state": {"method": "r²SCAN", "program": "dft", "energy_above_hull_meV_per_atom": 46, "magnetic_order": "ferromagnetic", "kind_of_order_is_decided_in_this_method": false}, "notes_on_the_results": {"notes": ["Every transition is moved up by 2.17 eV, which makes the least direct gap 4.23 eV, as in HSE06. That is also its band gap.", "The transition across r²SCAN's least direct gap, at M, is forbidden or nearly so: its Kane energy 2|p|²/m is under 0.01 eV. No transition at that point up to 3.0 eV higher has a mean Kane energy of 1 eV.", "Direct absorption that is under 1 per μm, but can still matter in a thick piece, begins at the least direct gap of 4.23 eV.", "Some polarisation reaches 1 per μm at 7.69 eV, and at 7.85 eV all of them do, a spread of 0.16 eV. By axis, it is first reached at 7.69 eV across c and 7.85 eV along c. In between, the strongest absorption falls back to 1.2 per μm, at 7.78 eV.", "Up to 11 eV, the mean ε₂, smoothed by 0.1 eV, has 5 peaks, of which the lowest in energy and the most prominent are 1.3 at 8.4 eV, 1.4 at 9.2 eV, 1.4 at 9.6 eV and 1.1 at 10.7 eV.", "The shift exceeds the gap that it corrects, so the strength of the absorption near the edge is uncertain. Where that absorption is strong, the index is uncertain too, even at long wavelengths. In a magnet one shift for all transitions is crude, and those within an ion's own shell, which colour many such crystals, are missing. With Np, spin–orbit coupling could lower the edge by anything from almost nothing to about 1.2 eV, and no value from this spectrum is corrected for that. If p, d or f levels of Np form a band edge, spin–orbit coupling mixes them, which can brighten a weak or forbidden transition, though not one that parity forbids, and can shrink the spread between polarisations. r²SCAN misplaces the f levels of Np, so the transitions from or to them are unreliable.", "The remaining notes are on the crystal's structure and ground state.", "The magnetic order is undecided, since the lowest states are too close to rank with confidence."]}, "run_times": {"this_property": ["HSE06 single point with band energies, with its SCF unconverged (18 atoms, 24 k-points, bands at 4 k-points, spin-polarised): 43 s on 16 vCPUs (AMD EPYC).", "HSE06 single point with band energies, 2 runs (18 atoms, 24 k-points, bands at 4 k-points, spin-polarised): 6.5 to 7.0 min each on 16 vCPUs.", "PBEsol+U single point, 2 runs (18 atoms, 9 k-points, spin-polarised): 17 to 30 s each on 4 vCPUs (Intel Xeon).", "PBEsol+U search for the lowest filling of the orbitals (18 atoms, 9 k-points, spin-polarised, light settings): 3.0 min on 4 vCPUs (Intel Xeon).", "r²SCAN single point with independent-particle optics, 2 runs (18 atoms, 108 k-points, spin-polarised): 3.0 min (1 k-point for the optics, 55 empty bands) and 19 min (100 empty bands, k·p interpolation between the k-points) on 16 vCPUs.", "Together these used 9.8 vCPU-hours."]}}